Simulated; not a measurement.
{"formula": "WCr4Ru", "space_group": "F-43m", "property": "orbital make-up of the electronic states", "method": {"name": "r²SCAN, with Löwdin's projections of the states", "program": "our DFT code", "known_error": "In our tests on 61 crystals, our DFT code and VASP agreed within 0.05 eV on a centre and 1 point on a share nine times in ten, but another choice of orbitals often changes a share by 10 to 60% of itself, and typically moves a centre by 0.1 eV, or by 0.3 for an early metal's d and 0.7 for a metal's p."}, "notes": ["Our DFT code projects the states on free atoms' orbitals, made orthogonal by Löwdin's method, and our own script averages over energy, so counts and shares are approximate.", "A shell's centre is the mean energy of the middle 80% of its filled states, over all its element's atoms, and its marks are the means around their 10% and 90% points. Its count includes its share of the bonds, so a formally empty shell has one too.", "Energies are from the Fermi level, and states are counted down to −12 eV, or −17 for W 5d and Cr 3d. A shell may have gaps between its marks, so its centre is a mean and needn't be a level. Weight in a distant band can pull a mark far out, and the centre too.", "Densities of states are of both spins, and are converged to about 5%, except beside narrow peaks and in dips. Those at the Fermi level are averaged over about 0.1 eV, so beside a steep edge they take in its tail.", "The rest of the states lies in shells that aren't named, such as most elements' outer s, or in no orbital, as between the atoms. Most metals' empty p shells aren't projected on, so their neighbours' counts and shares take in part of that weight.", "These states are calculated without spin–orbit coupling, which would split W 5d.", "The remaining notes are on the crystal's structure and ground state.", "r²SCAN puts the magnetic metals Cr, Fe and Co too low in energy beside many of their compounds, so one that has been made can seem unstable, most of all where that element is among its competing phases."], "structure": {"cell": {"a": 6.695}, "sites": [["W", "4a", 0, 0, 0], ["Cr", "16e", 0.6267, 0.6267, 0.6267], ["Ru", "4c", 0.25, 0.25, 0.25]], "relaxed_in": "r²SCAN", "starting_structure": "a calculated one from the Alexandria database"}, "values": {"filled_shells": {"W 5d": {"electrons_per_atom": 4.9, "centre_eV": -2.57, "lower_mark_eV": -4.7, "upper_mark_eV": -0.4}, "Cr 3d": {"electrons_per_atom": 5.2, "centre_eV": -2.27, "lower_mark_eV": -4.4, "upper_mark_eV": -0.5}, "Ru 4d": {"electrons_per_atom": 7.2, "centre_eV": -2.78, "lower_mark_eV": -4.7, "upper_mark_eV": -0.4}}, "states_at_the_fermi_level_per_eV_per_atom": 0.83, "mean_states_per_eV_per_atom_in_ranges_from_the_fermi_level": {"−1.5 to 0 eV": 1.02, "−0.3 to 0 eV": 1.16, "0 to 0.3 eV": 0.99, "0 to 1.5 eV": 1.11}, "shares_at_the_fermi_level_percent": {"Cr 3d": 59, "Ru 4d": 20, "W 5d": 15, "the rest": 6}, "states_at_the_fermi_level_per_eV_per_atom_of_its_element": {"W 5d": 0.76, "Cr 3d": 0.74, "Ru 4d": 1.0}}, "ground_state": {"method": "r²SCAN", "program": "our DFT code", "energy_above_hull_meV_per_atom": 287, "magnetic_order": "none"}, "notes_on_the_results": {"notes": ["Within 1.5 eV of the Fermi level the density of states, per eV and atom and averaged over about 0.1 eV, is highest (2.49) at +1.30 eV. Within 1.5 eV of the Fermi level it is lowest (0.36) at +0.85 eV."]}, "run_times": {"this_property": ["Our DFT code, r²SCAN single point with density of states (6 atoms, 9×9×9 k-mesh, 17×17×17 k-mesh for the density of states): 29 s on 4 vCPUs (Intel Xeon)."]}}